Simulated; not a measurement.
{"formula": "Ba2Fe3O8", "space_group": "P-1", "property": "band gap and magnetic moments under pressure", "method": {"name": "r²SCAN+U (U = 2.5 eV on Fe), from cells of slightly less and more volume with the shape and atoms relaxed, at 0 K", "program": "dft", "known_error": "In our tests of r²SCAN on nine mostly stiff crystals without moments, the gap's dE/d ln V was on average 1.0 eV from the measured one and its dE/dP 7 meV per GPa, though a soft crystal's error per GPa can be many times that, and those tests say nothing of a magnet's slopes."}, "notes": ["The remaining notes are on the crystal's structure and ground state.", "In our tests on oxides, the gap in r²SCAN with a U missed measured ones by 0.5 eV on average, and was about as often too wide as too narrow.", "r²SCAN+U can choose the wrong magnetic order, or give one to a crystal that really has none.", "With a U, an order of the d orbitals can distort a crystal far more than it really does."], "caution": "Some of these results are doubtful; see the notes after them.", "values": {"gap_slope_with_pressure_meV_per_GPa": -5.8, "gap_slope_with_log_volume_eV": 0.51, "least_direct_gap_slope_with_log_volume_eV": 0.36, "log_moment_slope_with_log_volume": 0.22, "hydrostatic_bulk_modulus_GPa": 87.3}, "structure": {"cell": {"a": 5.265, "b": 6.391, "c": 6.476, "alpha": 110.29, "beta": 112.62, "gamma": 94.62}, "sites": [["Ba", "2i", 0.2534, 0.7198, 0.4456], ["Fe", "1a", 0, 0, 0], ["Fe", "2i", 0.4206, 0.2716, 0.9681], ["O", "2i", 0.1019, 0.0242, 0.7617], ["O", "2i", 0.2507, 0.2878, 0.1844], ["O", "2i", 0.3051, 0.4718, 0.7899], ["O", "2i", 0.3613, 0.8746, 0.1546]], "relaxed_in": "r²SCAN+U (U = 2.5 eV on Fe)", "starting_structure": "a guess, made by putting other elements into a known structure and scaling its cell"}, "ground_state": {"method": "r²SCAN+U", "program": "dft", "energy_above_hull_meV_per_atom": 54, "band_gap_eV": 1.2, "magnetic_order": "antiferromagnetic"}, "notes_on_the_results": {"notes": ["With 2% less and more volume (steps of 0.02 in ln V), and the shape and atoms relaxed, in the same magnetic order, the pressure changes by +1.84 and −1.65 GPa, which is a bulk modulus of 87.3 GPa. Each 1% of volume changes a by 0.20%, b by 0.39% and c by 0.48%, and the angles too.", "The r²SCAN+U gap changes by −12 meV when squeezed and by +8 meV when stretched, so dE/d ln V is 0.51 eV and dE/dP is −5.8 meV per GPa.", "The least direct gap changes by −8 meV when squeezed and by +6 meV when stretched, so its dE/d ln V is 0.36 eV and its dE/dP is −4.1 meV per GPa.", "The integral of the spin density's size, which is 0.91 μB per atom, changes by −0.45% when squeezed and by +0.44% when stretched, so d ln m/d ln V is 0.22.", "A slope of under 1 eV in the volume is within the method's error, so even its sign is unsure.", "The remaining notes are on the crystal's structure and ground state.", "The crystal's relaxation began in space group C2/m with 13 atoms in the primitive cell, and didn't keep that symmetry."]}, "run_times": {"this_property": ["r²SCAN+U relaxation in a fixed cell, 11 runs (26 atoms, 126 k-points, spin-polarised): from 60 s (2 steps) to 6.9 min (6 steps) on 16 vCPUs (Intel Xeon), summing to 29 min.", "r²SCAN+U single point with band energies, 3 runs (26 atoms, 126 k-points, bands at 60 k-points, spin-polarised): 1.7 to 3.0 min each on 16 vCPUs (Intel Xeon), summing to 6.5 min.", "Together these used 9.5 vCPU-hours."]}}